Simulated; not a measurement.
{"material": "amorphous SiO₂/largely crystalline HfO₂ with an oxide layer of 50% Ce and 50% Sc", "family": "dipole layers between amorphous silica and largely crystalline hafnia", "design": {"dopant": "Sc", "codopant": "Ce", "share": 50}, "added_cations_1e14_per_cm2": {"Ce": 3.63, "Sc": 3.63}, "method": "Learned potentials made this structure. NEP89 quenched the two films, and PET-MAD relaxed them, and then, with every mass set to 25 u, melted the middle of the stack at 5000 K, held it at 3200 K for 4.5 ps, cooled it to 1400 K in 9 ps and then to 100 K, and relaxed it. r²SCAN at 500 eV (PAW, Γ point, dipole correction) then relaxed it for up to 12 steps, towards 0.12 eV/Å. Atoms tagged 0 stayed where the potentials put them, and those tagged 2 moved as one body. The undoped stacks' and crystalline oxides' values were calculated beforehand in the DFT code, with the same PAW files. A threshold shift is the vacuum step of a blank, which is the same stack with a layer of HfO₂, less this stack's.", "check_against_measurements": "This method missed its check: for six elements, differences between mean shifts were 0.32 V off, where 0.25 was allowed and predicting no change gives 0.44. That supports a large change's direction, and not its size. The other quantities are unchecked. No measured shift was compared for Ce. Measured with Sc alone, in other stacks: −0.05 V for a whole film of its oxide, with fixed charge taken out (Adachi et al., ECS Transactions 11(4), 157, 2007).", "limits": "There is no silicon channel, gate metal or fixed charge, and the layer was put at the interface by hand. The potentials have no explicit long-range electrostatics. PET-MAD's energies favour large dipoles more than r²SCAN's do, so it probably exaggerates differences between layers. The slab's free faces can set its gap. The melt's height is fixed by an assumed volume for each oxide, which the added thickness mostly repeats.", "note": "This is one small glass. Its step scatters from glass to glass by 0.6 to 1.2 V, depending on the layer, so only the mean of many is a prediction. A state's shares are as the DFT code divides it among the atoms, and another division would give other shares.", "zero_of_the_shifts": "The blank only adds HfO₂ to HfO₂, which should shift nothing, yet its vacuum step lies 0.26 ± 0.05 V from that of the stack with no layer, for an unknown cause. So the zero of these shifts is unsure by about that much, and those from the blank were mostly more negative than the measured ones.", "threshold_shift_of_all_cells_V": {"mean": -0.417, "standard_error": 0.062, "cells": 126, "mean_from_the_stack_with_no_layer": -0.152}, "r2SCAN": {"vacuum_step_hafnia_less_silica_eV": -2.089, "slab_gap_eV": 1.709, "highest_filled_state_shares": {"O": 0.93, "Si": 0.03, "Hf": 0.0, "Sc": 0.01, "Ce": 0.03}, "lowest_empty_state_shares": {"O": 0.04, "Si": 0.0, "Hf": 0.0, "Sc": 0.0, "Ce": 0.96}, "threshold_shift_V": 0.429, "largest_force_left_eV_per_angstrom": 0.096, "dopants": {"Ce": {"effective_coordination_number": 4.84, "oxygen_bond_angstrom": 2.211, "share_of_its_oxygens_on_Si": 0.47, "share_of_its_oxygens_on_Hf": 0.35}, "Sc": {"effective_coordination_number": 5.17, "oxygen_bond_angstrom": 2.096, "share_of_its_oxygens_on_Si": 0.71, "share_of_its_oxygens_on_Hf": 0.24}}, "Si_O_Si_bridges": 40, "oxygens_on_one_Si": 16, "O_O_bonds": 0}, "structure_from_the_learned_potentials": {"cell_angstrom": [10.5, 10.5, 29.0], "elements": "O O O O O O Si O O O O Si O Si O O O O O O Si Si O O O Si O O Si Si O O Si O O O Si Si O O O Si O Si O Si O O O O O Si Si Si O O Si Si O Si O Si O Si O O O Si O O O Si O Hf Hf O O Hf O Hf Hf O O Hf O O Hf O O O O O Hf Hf Hf O O O O O O Hf O Hf O O O Hf O Hf O Hf Hf Hf O O Hf O O O O O O Hf O O O O O O O O Hf O O O Hf Hf O O Hf Hf O O Sc O O Sc Ce Sc O O Sc Ce O O Ce O O Ce O O O O O O", "tags": "0111001010010010101010111001010000101100101101000110011100100100110111011222112211222222211111112221222212221112211111212111122211211221212221111111111111111111111111", "positions_angstrom": [[5.513, 0.102, 5.485], [9.373, 0.915, 9.819], [7.859, 7.49, 12.48], [6.179, 7.181, 10.333], [1.048, 9.253, 6.249], [4.401, 6.578, 8.373], [4.329, 3.293, 9.636], [0.268, 1.223, 5.444], [7.722, 9.35, 14.323], [9.171, 1.807, 7.43], [7.974, 6.078, 5.316], [8.59, 8.861, 13.026], [6.774, 4.021, 6.294], [9.333, 6.546, 8.057], [8.622, 9.879, 11.767], [2.059, 8.61, 8.562], [9.266, 3.106, 16.54], [5.366, 3.629, 8.376], [9.608, 6.567, 9.689], [2.837, 3.448, 8.936], [5.027, 7.724, 9.33], [8.251, 4.642, 6.094], [4.301, 1.946, 10.526], [6.063, 5.732, 12.54], [7.532, 1.715, 11.776], [6.03, 10.327, 8.499], [4.247, 4.987, 6.331], [6.742, 0.12, 9.93], [10.263, 1.562, 8.582], [2.306, 8.847, 10.136], [8.074, 7.434, 7.503], [4.642, 2.486, 6.077], [9.298, 1.867, 5.81], [9.106, 3.44, 5.372], [1.36, 5.25, 10.074], [2.879, 0.58, 5.984], [8.087, 0.547, 10.776], [1.587, 2.961, 14.908], [4.71, 0.629, 7.958], [7.489, 8.835, 5.389], [9.138, 0.437, 16.621], [4.408, 0.924, 6.368], [0.691, 7.518, 18.134], [10.122, 1.697, 16.544], [7.22, 0.104, 7.446], [6.698, 1.997, 13.151], [5.75, 8.758, 8.262], [9.016, 5.047, 7.484], [2.831, 7.26, 6.428], [1.641, 2.944, 11.209], [1.265, 7.792, 10.832], [1.318, 0.357, 6.364], [1.547, 7.996, 7.155], [1.489, 3.664, 9.759], [2.422, 2.571, 13.589], [10.021, 8.326, 13.558], [7.268, 7.373, 6.069], [4.265, 6.544, 6.751], [5.406, 8.339, 12.584], [5.257, 3.793, 6.763], [1.049, 0.831, 7.901], [4.959, 4.574, 12.356], [5.643, 7.14, 6.109], [7.098, 10.354, 5.834], [5.922, 0.771, 13.901], [3.884, 8.396, 10.261], [0.276, 7.023, 7.437], [0.407, 6.431, 10.714], [4.535, 4.473, 10.786], [0.216, 3.044, 9.036], [8.124, 0.929, 5.172], [6.352, 7.208, 11.944], [5.66, 4.746, 19.995], [0.468, 1.908, 23.397], [0.469, 7.163, 23.396], [5.721, 3.061, 23.819], [4.984, 7.19, 15.129], [5.609, 3.473, 18.099], [9.222, 8.312, 23.82], [9.219, 9.748, 22.292], [0.485, 0.808, 19.702], [9.336, 10.006, 20.147], [2.213, 8.31, 23.822], [7.468, 7.164, 23.401], [7.468, 0.658, 21.811], [3.968, 0.658, 21.809], [2.219, 4.497, 22.299], [5.719, 8.312, 23.828], [9.219, 5.87, 23.769], [5.936, 1.988, 19.601], [2.162, 2.028, 19.855], [2.251, 4.752, 20.113], [5.609, 8.778, 18.344], [2.281, 8.696, 18.631], [7.479, 0.666, 19.746], [7.739, 2.345, 14.359], [7.472, 3.385, 22.004], [3.968, 5.91, 21.814], [0.472, 5.901, 21.816], [3.875, 7.49, 18.036], [0.47, 3.375, 22.007], [3.968, 7.16, 23.4], [5.716, 0.62, 23.766], [2.217, 9.745, 22.29], [8.369, 5.594, 15.096], [0.468, 8.625, 21.997], [2.221, 5.868, 23.77], [5.72, 4.501, 22.295], [7.517, 9.714, 18.361], [4.022, 0.953, 19.661], [3.896, 10.027, 18.245], [5.718, 9.749, 22.296], [9.222, 4.499, 22.298], [7.336, 6.13, 19.573], [9.168, 7.916, 16.341], [9.221, 4.854, 20.189], [2.245, 3.482, 18.38], [5.669, 10.017, 20.136], [2.216, 3.057, 23.827], [9.079, 1.992, 19.657], [3.969, 3.383, 22.01], [2.262, 7.297, 20.086], [0.494, 4.738, 18.267], [3.978, 6.136, 19.691], [1.929, 6.674, 15.308], [9.217, 0.618, 23.764], [3.969, 8.632, 22.011], [0.468, 0.651, 21.812], [3.929, 2.309, 18.124], [7.557, 4.519, 18.176], [7.467, 5.911, 21.816], [6.825, 7.136, 17.753], [9.453, 8.803, 18.078], [9.219, 3.06, 23.824], [5.717, 5.87, 23.768], [5.688, 7.331, 19.934], [7.469, 1.914, 23.393], [0.466, 6.205, 19.688], [7.468, 8.632, 22.009], [2.217, 0.616, 23.763], [3.968, 1.91, 23.395], [9.326, 3.63, 18.552], [2.204, 10.023, 20.2], [2.094, 10.324, 10.682], [7.52, 3.8, 15.695], [5.927, 9.471, 16.307], [2.358, 3.569, 16.222], [2.861, 1.262, 11.777], [3.738, 5.623, 15.745], [1.789, 4.382, 12.608], [9.07, 7.271, 19.448], [0.678, 1.681, 15.346], [7.206, 0.538, 15.726], [4.629, 9.422, 14.193], [6.687, 2.158, 16.929], [5.651, 4.523, 16.189], [7.172, 7.363, 15.617], [5.658, 3.22, 12.917], [0.261, 5.86, 12.241], [10.449, 6.517, 14.593], [0.717, 4.249, 14.332], [3.647, 4.993, 13.241], [3.83, 4.842, 18.079], [0.658, 9.991, 18.17], [3.243, 10.378, 13.256], [0.471, 2.102, 17.953]]}, "structure_after_r2SCAN": {"cell_angstrom": [10.5, 10.5, 29.0], "elements": "O O O O O O Si O O O O Si O Si O O O O O O Si Si O O O Si O O Si Si O O Si O O O Si Si O O O Si O Si O Si O O O O O Si Si Si O O Si Si O Si O Si O Si O O O Si O O O Si O Hf Hf O O Hf O Hf Hf O O Hf O O Hf O O O O O Hf Hf Hf O O O O O O Hf O Hf O O O Hf O Hf O Hf Hf Hf O O Hf O O O O O O Hf O O O O O O O O Hf O O O Hf Hf O O Hf Hf O O Sc O O Sc Ce Sc O O Sc Ce O O Ce O O Ce O O O O O O", "tags": "0111001010010010101010111001010000101100101101000110011100100100110111011222112211222222211111112221222212221112211111212111122211211221212221111111111111111111111111", "positions_angstrom": [[5.513, 0.102, 5.485], [9.395, 0.917, 9.797], [7.989, 7.522, 12.382], [6.25, 7.175, 10.262], [1.048, 9.253, 6.249], [4.401, 6.578, 8.373], [4.335, 3.31, 9.619], [0.268, 1.223, 5.444], [7.868, 9.391, 14.218], [9.171, 1.807, 7.43], [7.974, 6.078, 5.316], [8.721, 8.904, 12.917], [6.774, 4.021, 6.294], [9.333, 6.546, 8.057], [8.667, 9.944, 11.705], [2.059, 8.61, 8.562], [9.427, 3.18, 16.261], [5.366, 3.629, 8.376], [9.615, 6.569, 9.688], [2.837, 3.448, 8.936], [5.046, 7.718, 9.316], [8.251, 4.642, 6.094], [4.342, 1.975, 10.516], [6.167, 5.785, 12.474], [7.543, 1.799, 11.636], [6.03, 10.327, 8.499], [4.247, 4.987, 6.331], [6.742, 0.102, 9.926], [10.263, 1.562, 8.582], [2.336, 8.839, 10.122], [8.074, 7.434, 7.503], [4.642, 2.486, 6.077], [9.298, 1.867, 5.81], [9.106, 3.44, 5.372], [1.381, 5.239, 10.096], [2.879, 0.58, 5.984], [8.093, 0.579, 10.712], [1.779, 3.025, 14.717], [4.71, 0.629, 7.958], [7.489, 8.835, 5.389], [9.305, 0.511, 16.372], [4.408, 0.924, 6.368], [0.831, 7.611, 17.858], [10.28, 1.773, 16.282], [7.22, 0.104, 7.446], [6.748, 2.047, 13.026], [5.75, 8.758, 8.262], [9.016, 5.047, 7.484], [2.831, 7.26, 6.428], [1.607, 2.924, 11.162], [1.304, 7.783, 10.828], [1.318, 0.357, 6.364], [1.547, 7.996, 7.155], [1.472, 3.654, 9.72], [2.644, 2.674, 13.418], [10.163, 8.384, 13.413], [7.268, 7.373, 6.069], [4.265, 6.544, 6.751], [5.572, 8.412, 12.503], [5.257, 3.793, 6.763], [1.049, 0.831, 7.901], [5.037, 4.646, 12.291], [5.643, 7.14, 6.109], [7.098, 10.354, 5.834], [5.983, 0.814, 13.765], [3.904, 8.361, 10.274], [0.276, 7.023, 7.437], [0.418, 6.449, 10.689], [4.526, 4.512, 10.755], [0.198, 3.069, 8.989], [8.124, 0.929, 5.172], [6.468, 7.254, 11.859], [5.816, 4.846, 19.717], [0.617, 2.018, 23.108], [0.617, 7.272, 23.107], [5.87, 3.171, 23.53], [5.082, 7.278, 14.964], [5.755, 3.573, 17.872], [9.371, 8.422, 23.531], [9.368, 9.858, 22.003], [0.628, 0.896, 19.418], [9.477, 10.104, 19.851], [2.362, 8.42, 23.533], [7.617, 7.274, 23.112], [7.616, 0.768, 21.522], [4.116, 0.768, 21.52], [2.367, 4.607, 22.01], [5.868, 8.422, 23.539], [9.368, 5.98, 23.48], [6.071, 2.088, 19.367], [2.3, 2.121, 19.602], [2.388, 4.859, 19.844], [5.746, 8.873, 18.084], [2.421, 8.789, 18.355], [7.619, 0.779, 19.449], [7.853, 2.341, 14.19], [7.62, 3.494, 21.715], [4.117, 6.02, 21.525], [0.62, 6.011, 21.527], [4.024, 7.586, 17.77], [0.619, 3.485, 21.718], [4.116, 7.27, 23.111], [5.864, 0.73, 23.477], [2.366, 9.855, 22.002], [8.486, 5.653, 14.884], [0.617, 8.735, 21.708], [2.37, 5.978, 23.481], [5.869, 4.611, 22.006], [7.656, 9.822, 18.054], [4.163, 1.044, 19.389], [4.033, 10.127, 17.971], [5.867, 9.859, 22.007], [9.371, 4.609, 22.009], [7.488, 6.231, 19.291], [9.298, 7.936, 16.106], [9.379, 4.955, 19.901], [2.392, 3.566, 18.147], [5.822, 10.115, 19.85], [2.365, 3.167, 23.538], [9.221, 2.091, 19.369], [4.118, 3.493, 21.721], [2.405, 7.402, 19.808], [0.644, 4.837, 17.976], [4.125, 6.248, 19.42], [2.076, 6.805, 15.145], [9.366, 0.728, 23.475], [4.118, 8.742, 21.722], [0.616, 0.761, 21.523], [4.083, 2.408, 17.884], [7.716, 4.613, 17.893], [7.616, 6.021, 21.527], [6.954, 7.217, 17.5], [9.599, 8.904, 17.798], [9.368, 3.17, 23.535], [5.865, 5.98, 23.48], [5.835, 7.429, 19.68], [7.618, 2.024, 23.104], [0.608, 6.301, 19.401], [7.616, 8.742, 21.72], [2.366, 0.725, 23.474], [4.116, 2.02, 23.106], [9.477, 3.728, 18.27], [2.348, 10.121, 19.916], [2.123, 10.323, 10.634], [7.648, 3.858, 15.465], [6.015, 9.53, 16.078], [2.547, 3.617, 16.025], [2.877, 1.285, 11.703], [3.86, 5.687, 15.545], [1.893, 4.464, 12.429], [9.213, 7.375, 19.173], [0.867, 1.733, 15.108], [7.341, 0.585, 15.543], [4.661, 9.489, 14.07], [6.865, 2.23, 16.751], [5.792, 4.594, 15.954], [7.265, 7.413, 15.358], [5.74, 3.308, 12.876], [0.276, 5.88, 12.213], [10.577, 6.576, 14.489], [0.901, 4.314, 14.189], [3.734, 5.114, 13.162], [3.974, 4.934, 17.832], [0.81, 10.085, 17.885], [3.219, 10.432, 13.209], [0.622, 2.192, 17.69]]}, "run_times": ["melt and quench of 2 cells with the learned potential PET-MAD, 64 runs (166 atoms): 2,159 to 4,455 s each on 4 vCPUs (AMD EPYC, Intel Xeon).", "r²SCAN relaxation, 127 runs (166 atoms): 387 to 5,953 s each on 16 vCPUs (AMD EPYC, Intel Xeon).", "HSE06 single point, 4 runs (166 atoms): 468 to 1,099 s each on 16 vCPUs (AMD EPYC, Intel Xeon)."]}